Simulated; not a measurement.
{"what": "The passage of one Sc atom through monolayer 1T-PtSe₂ with one Pt vacancy.", "series": ["Metals through monolayer 1T-PtSe₂ with one Pt vacancy (the metal changes)", "Sc through openings in monolayer 1T-PtSe₂ (the opening changes)", "Sc through sheets with one metal vacancy (the sheet changes)"], "method": "Plane-wave PAW DFT in our DFT code, with a smooth cutoff about 570 eV, Gaussian smearing of 0.01 eV, a dipole correction and a search for lower electronic states at each minimum and top. Structures, and every value that names no other method, are from r²SCAN+rVV10 on Γ alone, at its own lattice constant. The values of HSE06+rVV10, rev-vdW-DF2, RPBE are single points at those structures, and not their own minima or saddles. HSE06's rVV10 has our DFT code's own fitted damping. RPBE has no dispersion. Each value under energies includes the change that r²SCAN+rVV10 gave on a Γ-centred 3×3 k-mesh. The periodic cell is neutral, with one guest, and the sheet free-standing, with no substrate, metal film or field. Energies are static, with no zero-point or thermal terms, and with collinear spin and no spin–orbit coupling.", "search": "The learned potential PET-MAD-S 1.6 proposed the structures: it dropped the atom on up to ten spots of each face (or of one, where they're alike) and put it at 16 random places in the sheet, all within 2.7 Å of the defect's middle, and relaxed 7 ways through, of which 3 had their minima relaxed in DFT. The minima and tops given here were then relaxed in r²SCAN+rVV10, with every atom free and the cell fixed, the tops by a climbing elastic band. The atom was also dropped into the widest channel in r²SCAN+rVV10 itself. The path is the lowest over all those hops, which may be joined through copies by symmetry. Hops that looked far lower than the highest weren't climbed. No path was tried on which the atom stays behind in place of one of the sheet's, so a lower route may exist. In the empty opening one Se has moved into the Pt site. If no minimum had that Se back and the guest on that site, one was started so.", "lab_check": "The barriers are unchecked, as we found no measured one for a metal's passage through a known opening. Against related measurements, mostly on supported sheets or bulk crystals, r²SCAN+rVV10 missed two of our marks. Taking a top under the free atom's energy plus 0.3 eV as passable, it gave 4 of 5 reported outcomes (3 of them inferred with DFT's help), but not the only one that was blocked, Au at bilayer silica. For K on graphene it gave a binding 46% (0.46 eV) stronger, and a height just over 7% lower, than those on graphite, against marks of 25% and 7%. It met our marks on 6 bond lengths in graphene's holes (1.2% off on average; 4 are EXAFS fits of N-doped carbon powders) and on adatoms' sites and magnetism (5 of 6 right, but not Co's site).", "known_errors": "The search can miss a lower path or minimum. A second one, with other random starts and twice the effort, moved 5 of 58 random cases' barriers by over 0.1 eV: one down by 0.4 eV (53%), and four up by 8 to 14%. Another learned potential led DFT to a barrier over 0.1 eV lower in 2 of 27 (by 4 to 5%), and to such a deeper minimum in 1 of 28 (by 7% of its binding). Cells about twice as large moved 10 barriers by 0.05 eV on average (1.5% of their mean, but 45% of the smallest), and their binding energies by up to 7%, though the cases that depend most on the k-mesh weren't among them. In 4 cases VASP, on the same structures, differed by up to 0.02 eV in the barrier (at most 8%) and up to 0.13 eV in the binding energy (29% of that one).", "definitions": "A minimum counts if the guest has pulled none of the sheet's atoms from its place and lies within 3.5 Å of the defect's axis, or else only where no other was found. A landing is the lowest such one that an atom dropped from that side relaxed into, which can lie within the sheet, or at which the proposed paths stopped at over 1.8 Å from the middle on that side, if the way from there has the same top. A barrier is the path's top over that landing, so it leaves out the energy to get away again afterwards. The binding energy is the free atom's and the empty sheet's, less that of the deepest minimum that counts, which needn't lie on the path. A height is over the sheet's middle plane, as that lies about the atom. The solid metal is hcp Sc. Here the atoms also count as in their places if all are within 1 Å of their sites in the perfect lattice, though moves and changed bonds count from the rebuilt empty opening.", "doubts": ["Some of these results are doubtful; see the notes after them."], "empty_sheet": {"cell": "Se32Pt15", "unstrained_lattice_constant_A": 3.684, "faces_are_alike": false, "widest_straight_channel_radius_to_the_nuclei_A": 1.81, "cell_moment_muB": {"r²SCAN+rVV10": 0.0, "HSE06+rVV10": 0.0, "rev-vdW-DF2": 0.0, "RPBE": 0.0}, "highest_filled_and_lowest_empty_level_from_the_upper_vacuum_eV": {"r²SCAN+rVV10": [-5.44, -4.6], "HSE06+rVV10": [-5.63, -4.49]}, "about": "This is the lowest form that was found from starts near the plain cut. One whose atoms have hopped to other sites could be lower.", "largest_move_as_the_opening_relaxed_A": 2.25, "rebuilt": "Its lowest form that was found, which is used here, has moved one Se from a height of -1.3 to -0.2 Å."}, "free_atom_moment_muB": {"r²SCAN+rVV10": 1.0, "HSE06+rVV10": 1.0, "rev-vdW-DF2": 1.0, "RPBE": 1.0}, "outcome": "From above the atom relaxes as far as it does from below, so no barrier was found on the way in. What holds it back is the depth of its minimum. From below, another drop stopped further out, at a height of -1.4 Å and 3.8 eV higher in r²SCAN+rVV10, and the hop in from there wasn't climbed. In r²SCAN+rVV10 the opening holds the atom 5.8 eV more tightly than the perfect sheet does, so getting away costs more than passing.", "energies": {"barrier_from_above_eV": {"r²SCAN+rVV10": 0.0}, "barrier_from_below_eV": {"r²SCAN+rVV10": 0.0}, "binding_energy_eV": {"r²SCAN+rVV10": 10.29, "HSE06+rVV10": 10.15, "rev-vdW-DF2": 9.46, "RPBE": 8.84}, "deepest_minimum_over_the_solid_metal_eV": {"r²SCAN+rVV10": -6.09}, "deepest_minimum_over_an_adatom_on_the_perfect_sheet_eV": {"r²SCAN+rVV10": -5.84, "HSE06+rVV10": -5.88, "rev-vdW-DF2": -5.23, "RPBE": -5.3}}, "agreement": {"binding_energy": "The 4 functionals span 1.45 eV (14% of r²SCAN+rVV10's value), and agree on the sign."}, "landing_from_above": {"height_A": 0.0, "nearest_neighbours_A": {"Se": [2.7, 2.7, 2.7, 2.7, 2.72, 2.72]}, "guest_hirshfeld_moment_muB": 0.02, "guest_bader_charge_e": 1.79, "sheet_bonds_opened": ["Se–Se from 2.60 to 3.68 Å", "Se–Se from 2.61 to 5.40 Å", "Se–Se from 2.68 to 3.95 Å", "Se–Se from 2.68 to 3.92 Å", "Se–Se from 2.60 to 3.75 Å"], "sheet_bonds_made": ["Pt–Se from 3.55 to 2.52 Å", "Pt–Se from 3.55 to 2.53 Å"], "largest_move_of_a_sheet_atom_A": 2.44, "cell_moment_muB": {"r²SCAN+rVV10": 1.0, "HSE06+rVV10": 1.0, "rev-vdW-DF2": 1.0, "RPBE": 1.0}, "highest_filled_and_lowest_empty_level_from_the_upper_vacuum_eV": {"r²SCAN+rVV10": [-5.66, -5.58], "HSE06+rVV10": [-5.93, -5.62]}}, "landing_from_below": {"height_A": -0.0, "nearest_neighbours_A": {"Se": [2.69, 2.69, 2.71, 2.71, 2.71, 2.72]}, "guest_hirshfeld_moment_muB": 0.02, "guest_bader_charge_e": 1.79, "sheet_bonds_opened": ["Se–Se from 2.60 to 3.69 Å", "Se–Se from 2.61 to 5.38 Å", "Se–Se from 2.68 to 3.95 Å", "Se–Se from 2.68 to 3.94 Å", "Se–Se from 2.60 to 3.71 Å"], "sheet_bonds_made": ["Pt–Se from 3.55 to 2.53 Å", "Pt–Se from 3.55 to 2.53 Å"], "largest_move_of_a_sheet_atom_A": 2.44, "cell_moment_muB": {"r²SCAN+rVV10": 1.0, "HSE06+rVV10": 1.0, "rev-vdW-DF2": 1.0, "RPBE": 1.0}, "highest_filled_and_lowest_empty_level_from_the_upper_vacuum_eV": {"r²SCAN+rVV10": [-5.66, -5.58], "HSE06+rVV10": [-5.93, -5.62]}}, "structures": {"about": "Cartesian positions in Å, from r²SCAN+rVV10, of the guest and of 24 of the sheet's atoms about its way.", "cell": [[14.737, 0.0, 0.0], [-7.368, 12.763, 0.0], [0.0, 0.0, 17.0]], "empty": ["Se 1.89 -1.15 1.36", "Se 0.00 -0.21 -0.15", "Pt -1.84 3.14 -0.05", "Se 0.00 2.02 1.21", "Se -1.96 1.08 -1.46", "Se -1.82 5.26 1.28", "Se -3.68 4.21 -1.35", "Pt 1.82 -3.24 0.06", "Pt 3.67 -0.04 -0.03", "Se 3.62 -2.17 -1.35", "Pt 1.84 3.14 -0.05", "Se 3.67 2.09 1.30", "Se 1.96 1.08 -1.46", "Se 1.82 5.26 1.28", "Se 0.00 4.22 -1.39", "Se 5.51 1.01 -1.34", "Se 3.68 4.21 -1.35", "Pt -3.67 -0.04 -0.03", "Se -1.89 -1.15 1.36", "Se -3.62 -2.17 -1.35", "Se -3.67 2.09 1.30", "Se -5.51 1.01 -1.34", "Pt -1.82 -3.24 0.06", "Se 0.00 -4.28 1.34"], "landing_from_above": ["Sc 0.00 0.00 0.00", "Se 1.95 -1.15 1.46", "Se 0.03 -2.27 -1.47", "Pt -1.85 3.21 0.00", "Se -0.03 2.27 1.47", "Se -1.95 1.15 -1.46", "Se -1.84 5.32 1.33", "Se -3.69 4.25 -1.33", "Pt 1.85 -3.21 0.00", "Pt 3.66 -0.01 -0.02", "Se 3.69 -2.14 -1.33", "Pt 1.82 3.16 -0.02", "Se 3.66 2.11 1.31", "Se 1.97 1.13 -1.49", "Se 1.84 5.29 1.32", "Se -0.01 4.26 -1.33", "Se 5.52 1.05 -1.34", "Se 3.66 4.25 -1.33", "Pt -3.66 0.01 0.02", "Se -1.97 -1.13 1.49", "Se -3.66 -2.11 -1.31", "Se -3.69 2.14 1.33", "Se -5.51 1.05 -1.32", "Pt -1.82 -3.16 0.02", "Se 0.01 -4.26 1.33"], "landing_from_below": ["Sc -0.01 -0.01 0.00", "Se 1.95 -1.16 1.48", "Se 0.01 -2.27 -1.46", "Pt -1.84 3.20 -0.02", "Se -0.01 2.26 1.45", "Se -1.96 1.16 -1.48", "Se -1.84 5.31 1.33", "Se -3.68 4.26 -1.34", "Pt 1.84 -3.20 0.01", "Pt 3.63 0.00 0.00", "Se 3.67 -2.13 -1.32", "Pt 1.83 3.19 -0.02", "Se 3.66 2.13 1.31", "Se 1.96 1.15 -1.48", "Se 1.84 5.31 1.32", "Se 0.00 4.28 -1.33", "Se 5.51 1.05 -1.33", "Se 3.68 4.26 -1.34", "Pt -3.63 0.00 0.00", "Se -1.96 -1.16 1.49", "Se -3.66 -2.13 -1.32", "Se -3.67 2.13 1.32", "Se -5.50 1.05 -1.32", "Pt -1.83 -3.19 0.02", "Se 0.00 -4.27 1.33"]}, "notes_on_the_results": {"doubts": ["The finer k-mesh moved r²SCAN+rVV10's binding energy from 9.93 to 10.29 eV, so it probably depends on the cell's size too. On that mesh the guest leaves a band partly filled, which at this coverage costs an energy that a lone atom wouldn't pay."]}, "run_times": ["relaxation with r²SCAN+rVV10 in our DFT code (3 atoms): 9 s on 8 vCPUs (AMD EPYC).", "starting structures, relaxed by the learned potential PET-MAD-S 1.6 (47 atoms): 36 s on 4 vCPUs (AMD EPYC).", "r²SCAN+rVV10 relaxations in our DFT code, with searches for lower electronic states, 34 runs (47 to 48 atoms): 65 to 1,271 s each on 16 vCPUs (AMD EPYC, AMD EPYC 9755, Intel Xeon).", "a search for resting places and paths, by the learned potential PET-MAD-S 1.6 (48 atoms): 621 s on 8 vCPUs (Intel Xeon).", "single points in our DFT code, with searches for lower electronic states, by r²SCAN+rVV10, rev-vdW-DF2, RPBE, 4 runs (1 to 48 atoms): 60 to 3,559 s each on 16 vCPUs (AMD EPYC, Intel Xeon).", "HSE06+rVV10 single point in our DFT code, started from r²SCAN+rVV10's, with searches for lower electronic states, 2 runs (48 atoms): 34 to 47 s each on one H100.", "HSE06+rVV10 single point in our DFT code, started from r²SCAN+rVV10's, with searches for lower electronic states, 2 runs (1 to 47 atoms): 14 to 75 s each on one H200.", "r²SCAN+rVV10 relaxation of the solid metal in our DFT code (2 atoms): 51 s on 8 vCPUs (AMD EPYC)."]}